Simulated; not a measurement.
{"formula": "TiNi6Ga", "space_group": "P4/mmm", "property": "magnetic moments under pressure", "method": {"name": "r²SCAN, from cells of slightly less and more volume with the shape and atoms relaxed, at 0 K", "program": "dft", "known_error": "In our tests of r²SCAN on three strongly magnetic metals, the net moment's fall with pressure was within 12% of the measured one in two of them, but three times too small in YFe₂, and in 29 crystals whose d ln m/d ln V was 1 or more, another meta-GGA found no magnetic order in half, and typically differed by a factor of two in the rest."}, "caution": "The crystal's structure or ground state is in some doubt; see the notes after the results.", "structure": {"cell": {"a": 3.568, "c": 7.042}, "sites": [["Ti", "1a", 0, 0, 0], ["Ni", "1c", 0.5, 0.5, 0], ["Ni", "1d", 0.5, 0.5, 0.5], ["Ni", "4i", 0, 0.5, 0.2521], ["Ga", "1b", 0, 0, 0.5]], "relaxed_in": "r²SCAN", "starting_structure": "a calculated one from the Materials Project"}, "values": {"log_moment_slope_with_log_volume": 1.76, "hydrostatic_bulk_modulus_GPa": 209}, "ground_state": {"method": "r²SCAN", "program": "dft", "energy_above_hull_meV_per_atom": 0, "magnetic_order": "ferromagnetic", "kind_of_order_is_decided_in_this_method": false}, "notes_on_the_results": {"notes": ["With 2% less and more volume (steps of 0.02 in ln V), and the shape and atoms relaxed, in the same magnetic order, the pressure changes by +4.39 and −3.99 GPa, which is a bulk modulus of 209 GPa. Each 1% of volume changes a by 0.33% and c by 0.33%.", "The integral of the spin density's size, which is 0.14 μB per atom, changes by −3.43% when squeezed and by +3.60% when stretched, so d ln m/d ln V is 1.76. The net moment changes by −0.010 and +0.011 μB per formula unit.", "The remaining notes are on the crystal's structure and ground state.", "The magnetic order is undecided, since the lowest states are too close to rank with confidence. DFT often gives a metal weak moments that the real one lacks, so this one's may not be real."]}, "run_times": {"this_property": ["r²SCAN relaxation in a fixed cell, 5 runs (8 atoms, 968 k-points, spin-polarised): from 13 s (1 step) to 18 s (3 steps) on 16 vCPUs (AMD EPYC), summing to 74 s."]}}